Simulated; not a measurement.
{"formula": "Ca3(PO4)2", "space_group": "R-3m", "property": "point defect", "of": {"defect": "C on O's site", "site": ["O", "18h", 0.1602, 0.8398, 0.567]}, "method": {"name": "r²SCAN supercell at one k-point, searched from several starting structures in PBEsol, corrected for its size, and set against HSE06's band edges", "program": "VASP 6.6.1, with our DFT code for the band edges and the permittivity, and pydefect 0.10.1 for the correction", "known_error": "Twenty-four acceptors' levels were 0.26 eV from measured ones on average, and mostly too deep; formation energies were 0.5 eV off for Schottky and Frenkel pairs, nearly all in halides, and a like calculation of neutral oxygen vacancies was 0.8 eV off."}, "notes": ["The remaining notes are on the crystal's structure and ground state.", "The measured crystal that matches it was made under high pressure, and may be only metastable at normal pressure.", "A real form can lie above another if it is made at high pressure or temperature. DFT can also misrank two forms, as r²SCAN puts rutile above anatase, and hcp Co above bcc.", "The gap in r²SCAN is typically 20 to 30% too narrow, by our tests."], "caution": "Some of these results are doubtful; see the notes after them.", "values": {"stable_charges": null, "transition_levels": null, "formation_energy_with_fermi_level_at_valence_band_top_eV": null, "formation_energy_with_fermi_level_in_mid_gap_eV": null}, "structure": {"cell": {"a": 5.245, "c": 18.638}, "sites": [["Ca", "3a", 0, 0, 0], ["Ca", "6c", 0, 0, 0.2032], ["P", "6c", 0, 0, 0.4051], ["O", "6c", 0, 0, 0.3233], ["O", "18h", 0.1602, 0.8398, 0.567]], "relaxed_in": "r²SCAN", "starting_structure": "a measured one from the Crystallography Open Database"}, "ground_state": {"method": "r²SCAN", "program": "our DFT code", "energy_above_hull_meV_per_atom": 15, "magnetic_order": "none"}, "notes_on_the_results": {"notes": ["Charges from +4 to −2 were calculated, in a supercell of 78 atoms whose images lie 10.1 Å apart. There, at one mean-value k-point, away from Γ, VASP relaxed 23 defect structures with PBEsol, and then, with r²SCAN, the best at each charge that the defect held. A relaxation stops, often at its first step in the second functional, once it is predicted to gain under 4 meV more in the first or 8 meV in the second, and that gain is counted. One that runs out of steps may have up to 50 meV left. The size correction (after Kumagai and Oba) uses a static permittivity of 9 to 35 by axis. Of two sites it is on the one that is lowest at a charge of −2, by 0.01 eV in PBEsol. Its other charges were started only there, and on another site its levels may differ.", "The band edges are HSE06's, by our DFT code, 7.5 eV apart. Aligned by the mean electrostatic potential, HSE06's valence-band top lies 0.82 eV below r²SCAN's, and its conduction-band bottom 0.34 eV above r²SCAN's, whose gap is 6.32 eV with the supercell's settings. Unless it is said below, a deep level stays put while those edges move, so its depth changes by that edge's shift.", "The defect's levels aren't settled, since at a charge of +4 the whole cell rearranged. Started from the same rearrangement, the perfect supercell gains nothing that matters in PBEsol, so the rearrangement is the defect's own, and reaches too far for this cell.", "The study goes on without counting those runs of the defect, so none of the numbers below is settled. As the Fermi level rises through the gap, the defect's charge goes from +4 to +3, then +2, then +1, then 0, then −1, then −2. (+4/+3) lies 2.09 eV above the valence-band top and 5.40 eV below the conduction-band bottom. (+3/+2) lies 2.18 eV above the valence-band top and 5.30 eV below the conduction-band bottom. (+2/+1) lies 2.18 eV above the valence-band top and 5.30 eV below the conduction-band bottom. (+1/0) lies 3.35 eV above the valence-band top and 4.13 eV below the conduction-band bottom. (0/−1) lies 3.48 eV above the valence-band top and 4.00 eV below the conduction-band bottom. (−1/−2) lies 4.68 eV above the valence-band top and 2.80 eV below the conduction-band bottom.", "At a charge of −2, it has 1 P at 1.61 Å and 4 Ca at 2.41 to 2.45 Å, where O had 1 P at 1.55 Å and 2 Ca at 2.43 to 2.49 Å. At a charge of −1, with one unpaired electron and 69% of the atoms' spin on one C, it has 1 P at 1.67 Å and 1 Ca at 2.45 Å, where O had 1 P at 1.55 Å and 1 Ca at 2.49 Å. At a charge of 0, it has 1 O at 1.59 Å and 1 P at 1.70 Å, where O had 1 P at 1.55 Å, and lies 0.7 Å off the site. At a charge of +1, with one unpaired electron and 69% of the atoms' spin on one C, it has 1 O at 1.49 Å and 1 P at 1.76 Å, where O had 1 P at 1.55 Å, and lies 0.7 Å off the site, and one O atom has moved 0.9 Å towards the defect's site. At a charge of +2, it has 2 O at 1.53 Å and 1 P at 1.83 Å, where O had 1 P at 1.55 Å, and lies 1.2 Å off the site, and 3 O atoms have moved 0.6 to 0.7 Å off their sites.", "Formation energy, not settled: 4.54 eV with the Fermi level in mid-gap (−5.01 eV at the valence-band top and −2.00 eV at the conduction-band bottom), under the conditions of growth that favour the defect most, with chemical potentials, counted from the elements at 0 K, of 0.00 eV for C and −3.97 eV for O, in equilibrium with elemental C, solid Ca₁₀O(PO₄)₆ from the Materials Project and solid CaP₇ (structure by analogy). Where the energy is below zero, the defect would form until it had moved the Fermi level.", "At a charge of 0 the defect can capture an electron from the conduction-band bottom, which frees 4.00 eV. Its luminescence isn't settled, since its levels aren't, so these numbers are only for information. The atoms then move, by 7.7 amu^½ Å in mass-weighted distance, and give 4.15 eV to phonons, which is more than that, so it gives off no light. Of that relaxation, 0.48 eV is the correction for the cell's size, mostly for the ions' polarisation beyond it. The motion and its forces are only those within the cell. By the forces that set off that motion, the phonons' mean energy is 39 meV, and so the Huang–Rhys factor is 108. The two states' parabolas cross 0.00 eV up, which is the classical barrier to capture without light. Any error in HSE06's gap passes into these energies.", "At a charge of +4 at least one starting structure didn't settle, or rearranged the whole cell, and is left out.", "These further numbers aren't settled. Another state at a charge of +4 isn't counted, since the whole cell rearranged. If it is counted, then by r²SCAN's own states, at +4, +3, +2, +1, 0, −1 and −2, (+4/+1) lies 2.42 eV above the valence-band top.", "No charge more positive than +4 was calculated, though it may reach one, so a level may be missing, and the formation energy too high. Only the nearest neighbours are listed, so longer bonds may be left out.", "The remaining notes are on the crystal's structure and ground state.", "The crystal lies 15 meV per atom above another structure of this formula, one from the Materials Project in space group R3."]}, "run_times": {"this_property": ["Our DFT code, r²SCAN single point (13 atoms, 108 k-points): 6 s on 4 vCPUs (Intel Xeon).", "Our DFT code, HSE06 single point with band energies (13 atoms, 36 k-points, bands at 1 k-point): 14 s on 16 vCPUs (AMD EPYC).", "Our DFT code, r²SCAN single point with band energies (13 atoms, 196 k-points, bands at 4 k-points): 7 s on 4 vCPUs (Intel Xeon).", "Our DFT code, r²SCAN DFPT Γ-point phonons, permittivity and Born charges with their ground state (13 atoms, 108 k-points, further k-points of its own for the field's response): 18 s on 16 vCPUs (AMD EPYC).", "pydefect, finite-size charge corrections, 28 runs: 2 to 3 s each on 4 vCPUs, summing to 69 s.", "Its runs, timed or not, include those on the perfect crystal, and any on an element, but not those behind its hull of competing phases."]}}